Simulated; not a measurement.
{"series": "As on Mg's site in MgO, at each charge, as a scatterer of heat", "what_changes": "the charge", "about": "These values are gathered from the members' own records, and the series may have further members that aren't given here. A pair of members is compared in the methods that have both. The methods disagree on it if two put it in opposite orders, each by more than any stated margin, and it's otherwise too close to tell if one is within that margin. Signs are counted likewise. A percentage is null where the mean size is within the margin. Agreement between methods doesn't show that they're right.", "quantities": [{"quantity": "the thermal resistivity that 1e20 defects per cm³ add at 300 K, in m K/kW", "methods_and_checks": ["Each value is from VASP's force constants in that method, our T-matrix for one defect, and phono3py's Boltzmann equation, with our own sum over the three lowest branches. HSE06 and PBEsol take part of their force constants from r²SCAN, so the three aren't independent. Scattering by free carriers is left out, and for dopants that give them the measured added resistivity is typically four times r²SCAN's. For other impurities r²SCAN's is typically off by a factor of 1.6, either way. Both missed our pass mark of 1.5. Defects nearly always lower the conductivity, so the tally of signs says little here."], "members": [{"member": "a charge of +3", "r²SCAN": 7.46, "HSE06": 7.36, "PBEsol": 8.06}, {"member": "a charge of +1", "r²SCAN": 5.16, "HSE06": 4.86, "PBEsol": 5.67}, {"member": "a charge of 0", "r²SCAN": 10.7, "HSE06": 9.47, "PBEsol": 10.4}], "agreement": {"all methods": {"on_each_member's_sign": {"agree": 3, "disagree": 0}, "on_each_pair's_order": {"agree": 3, "disagree": 0}}, "HSE06 against r²SCAN": {"on_each_member's_sign": {"agree": 3, "disagree": 0}, "on_each_pair's_order": {"agree": 3, "disagree": 0}, "mean_difference": -0.543, "mean_absolute_difference_as_percent_of_the_mean_size": 7.0, "mean_absolute_difference_in_changes_between_members_as_percent_of_their_mean_size": 20.4}, "PBEsol against r²SCAN": {"on_each_member's_sign": {"agree": 3, "disagree": 0}, "on_each_pair's_order": {"agree": 3, "disagree": 0}, "mean_difference": 0.27, "mean_absolute_difference_as_percent_of_the_mean_size": 6.0, "mean_absolute_difference_in_changes_between_members_as_percent_of_their_mean_size": 16.2}}}, {"quantity": "the fall in the conductivity, as a mean over directions, at 300 K with 1e20 defects per cm³, in per cent", "methods_and_checks": ["Each value is from VASP's force constants in that method, our T-matrix for one defect, and phono3py's Boltzmann equation, with our own sum over the three lowest branches. HSE06 and PBEsol take part of their force constants from r²SCAN, so the three aren't independent. Scattering by free carriers is left out, and for dopants that give them the measured added resistivity is typically four times r²SCAN's. For other impurities r²SCAN's is typically off by a factor of 1.6, either way. Both missed our pass mark of 1.5. Defects nearly always lower the conductivity, so the tally of signs says little here."], "members": [{"member": "a charge of +3", "r²SCAN": 27.3, "HSE06": 27.4, "PBEsol": 28.9}, {"member": "a charge of +1", "r²SCAN": 20.6, "HSE06": 19.9, "PBEsol": 22.3}, {"member": "a charge of 0", "r²SCAN": 34.9, "HSE06": 32.7, "PBEsol": 34.5}], "agreement": {"margin": 1.0, "all methods": {"on_each_member's_sign": {"agree": 3, "disagree": 0}, "on_each_pair's_order": {"agree": 3, "disagree": 0}}, "HSE06 against r²SCAN": {"on_each_member's_sign": {"agree": 3, "disagree": 0}, "on_each_pair's_order": {"agree": 3, "disagree": 0}, "mean_difference": -0.933, "mean_absolute_difference_as_percent_of_the_mean_size": 3.6, "mean_absolute_difference_in_changes_between_members_as_percent_of_their_mean_size": 16.1}, "PBEsol against r²SCAN": {"on_each_member's_sign": {"agree": 3, "disagree": 0}, "on_each_pair's_order": {"agree": 3, "disagree": 0}, "mean_difference": 0.967, "mean_absolute_difference_as_percent_of_the_mean_size": 4.5, "mean_absolute_difference_in_changes_between_members_as_percent_of_their_mean_size": 14.7}}}, {"quantity": "the guest's mean stiffness against being moved alone, as a change in per cent from that of the atom that it replaces", "methods_and_checks": ["Each value is from VASP's force constants in that method, our T-matrix for one defect, and phono3py's Boltzmann equation, with our own sum over the three lowest branches. HSE06 and PBEsol take part of their force constants from r²SCAN, so the three aren't independent. Scattering by free carriers is left out, and for dopants that give them the measured added resistivity is typically four times r²SCAN's. For other impurities r²SCAN's is typically off by a factor of 1.6, either way. Both missed our pass mark of 1.5."], "members": [{"member": "a charge of +3", "r²SCAN": 191.0, "HSE06": 207.0, "PBEsol": 188.0}, {"member": "a charge of +1", "r²SCAN": 21.0, "HSE06": 23.0, "PBEsol": 27.0}, {"member": "a charge of 0", "r²SCAN": -10.0, "HSE06": -8.0, "PBEsol": -5.0}], "agreement": {"margin": 2.0, "all methods": {"on_each_member's_sign": {"agree": 3, "disagree": 0}, "on_each_pair's_order": {"agree": 3, "disagree": 0}}, "HSE06 against r²SCAN": {"on_each_member's_sign": {"agree": 3, "disagree": 0}, "on_each_pair's_order": {"agree": 3, "disagree": 0}, "mean_difference": 6.67, "mean_absolute_difference_as_percent_of_the_mean_size": 9.0, "mean_absolute_difference_in_changes_between_members_as_percent_of_their_mean_size": 7.0}, "PBEsol against r²SCAN": {"on_each_member's_sign": {"agree": 3, "disagree": 0}, "on_each_pair's_order": {"agree": 3, "disagree": 0}, "mean_difference": 2.67, "mean_absolute_difference_as_percent_of_the_mean_size": 6.3, "mean_absolute_difference_in_changes_between_members_as_percent_of_their_mean_size": 4.5}}}]}